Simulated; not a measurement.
{"formula": "Sn5Se7", "space_group": "C2/m", "property": "plasma frequency and Fermi velocity", "method": {"name": "r²SCAN+rVV10", "program": "The DFT code and BoltzTraP2 26.3.1", "known_error": "In our tests on 28 metals, its plasma frequencies missed the measured ones by 13% in the median and were mostly too high, most of all in the magnets Fe and FeSn, at 1.7 and 2.6 times the measured."}, "notes": ["BoltzTraP2 interpolated the bands from 1487 irreducible k-points. The sums over the Fermi surface are at 300 K, without spin–orbit coupling. The plasma frequency is Drude's, unscreened. All electrons are taken to have one mean free path λ, which isn't calculated. Correlations that make electrons heavier are left out."], "caution": "Some of these results are doubtful; see the notes after them.", "values": {"plasma_frequency_eV": 1.41, "rms_fermi_velocity_1e5_m_per_s": 3.45, "resistivity_times_mean_free_path_1e-16_ohm_m2": 94.8, "lowest_plasma_frequency_eV": 0.73, "highest_plasma_frequency_eV": 2.16, "resistivity_times_mean_free_path_along_best_axis_1e-16_ohm_m2": 44.9, "resistivity_times_mean_free_path_along_worst_axis_1e-16_ohm_m2": 262}, "structure": {"cell": {"a": 13.224, "b": 4.012, "c": 12.471, "beta": 104.16}, "sites": [["Sn", "2a", 0, 0, 0], ["Sn", "4i", 0.1245, 0, 0.4388], ["Sn", "4i", 0.3349, 0, 0.1815], ["Se", "2d", 0, 0.5, 0.5], ["Se", "4i", 0.0131, 0, 0.7879], ["Se", "4i", 0.2697, 0, 0.6378], ["Se", "4i", 0.3524, 0, 0.9608]], "relaxed_in": "r²SCAN+rVV10", "starting_structure": "a calculated one from the Alexandria database"}, "ground_state": {"method": "r²SCAN+rVV10", "program": "dft", "energy_above_hull_meV_per_atom": 28, "magnetic_order": "none"}, "notes_on_the_results": {"notes": ["The plasma frequency is 2.16 eV along b, 0.87 at 36° from c and 0.73 at 36° from the normal to the bc plane, with a root mean square of 1.41.", "The resistivity times λ is 44.9 × 10⁻¹⁶ Ω m² along b, 180 at 31° from c and 262 at 31° from the normal to the bc plane, with a harmonic mean of 94.8.", "A check of the slopes at some points suggests that the interpolation makes the plasma frequency about 5% too low.", "In this method it has few carriers, whose number rests on a slight overlap of the bands, so these figures are only rough."]}, "run_times": {"this_property": ["r²SCAN+rVV10 single point with band energies, 7 runs (12 atoms, 150 k-points): from 23 s (bands at 69 k-points) to 1.8 min (bands at 1,487 k-points) on 16 vCPUs, summing to 6.7 min.", "BoltzTraP2, band interpolation and Boltzmann transport, 4 runs (12 atoms, 3 bands): from 2 s (69 irreducible k-points) to 10 s (1,487 irreducible k-points) on 4 vCPUs (AMD EPYC), summing to 17 s.", "Together these used 1.8 vCPU-hours."]}}